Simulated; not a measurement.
{"series": "On the (110) face of a rutile dioxide, a metal atom takes 4 hfac", "what_changes": "the compound", "about": "These values are gathered from the members' own records, and the series may have further members that aren't given here. A pair of members is compared in the methods that have both. The methods disagree on it if two put it in opposite orders, each by more than any stated margin, and it's otherwise too close to tell if one is within that margin. Signs are counted likewise. A percentage is null where the mean size is within the margin. Agreement between methods doesn't show that they're right.", "quantities": [{"quantity": "the energy to take up the last ligand from its acid, in eV", "methods_and_checks": ["A model of a step in thermal atomic layer etching. Materials and reagents are varied systematically, so this pair needn't be a known or workable etch. Each value is the energy of its equation's right side less the left, so a large positive one is a very unfavourable step. What isn't in square brackets is a gas. Each gas is the one written molecule, though some would condense or form dimers, as those of Al and Ga do strongly. Plane-wave PAW DFT, with no zero-point terms. Learned potentials proposed the structures, r²SCAN+rVV10 converged them, and any other method is a single point on those. RPBE has no dispersion term, so can put a state that dispersion binds, as it does a large adsorbed molecule, far too high. This sort missed our check against whether acetylacetone etches oxide powders continuously, a little or not at all, which tests only an order. Over 9 cases, the energy of an atom's whole removal from one flat face in r²SCAN+rVV10 put 7 of 20 like pairs (35%) in the measured order, where the mark was 75% and chance gives 50%. So these energies alone don't tell which oxides an acid etches. No other acid was tested. Split afterwards, 4 of 6 pairs of one valence were right, but only 3 of the other 14. The likely reason is that these energies lack the entropy of the gas that is used up, and so favour a metal that takes more ligands. With two or more ligands on the atom, one search alone can miss a far lower form. "], "members": [{"member": "GeO₂", "note": "[Ge with 3 hfac, 3 H] + Hhfac → [Ge with 4 hfac, 4 H]. With 3 hfac, the Ge atom has moved 4.5 Å from its site, and is already partly removed. With 4 hfac, the Ge atom has moved 4.3 Å from its site, and is already partly removed. hfac is hexafluoroacetylacetonate. By a learned potential, the surface with 3 hfac on its Ge atom and 3 H on its O atoms is metastable by about 1.2 eV. Its own record lists a doubt.", "r²SCAN+rVV10": -0.59, "ωB97M-V": -0.79}, {"member": "SnO₂", "note": "One of its states wasn't found as a sound minimum, though it may have one."}, {"member": "TiO₂", "note": "[Ti with 3 hfac, 3 H] + Hhfac → [Ti with 4 hfac, 4 H]. With 3 hfac, the Ti atom has moved 2.3 Å from its site, and is already partly removed. With 4 hfac, the Ti atom has moved 5.9 Å from its site, and is already partly removed. hfac is hexafluoroacetylacetonate. By a learned potential, the surface with 3 hfac on its Ti atom and 3 H on its O atoms is metastable by about 1.4 eV. Its own record lists a doubt.", "r²SCAN+rVV10": -0.57, "HSE06-D3(BJ)": -0.22, "rev-vdW-DF2": -0.23, "ωB97M-V": -0.75}]}, {"quantity": "the energy for the atom to leave with its ligands, in eV", "methods_and_checks": ["A model of a step in thermal atomic layer etching. Materials and reagents are varied systematically, so this pair needn't be a known or workable etch. Each value is the energy of its equation's right side less the left, so a large positive one is a very unfavourable step. What isn't in square brackets is a gas. Each gas is the one written molecule, though some would condense or form dimers, as those of Al and Ga do strongly. Plane-wave PAW DFT, with no zero-point terms. Learned potentials proposed the structures, r²SCAN+rVV10 converged them, and any other method is a single point on those. RPBE has no dispersion term, so can put a state that dispersion binds, as it does a large adsorbed molecule, far too high. This sort missed our check against whether acetylacetone etches oxide powders continuously, a little or not at all, which tests only an order. Over 9 cases, the energy of an atom's whole removal from one flat face in r²SCAN+rVV10 put 7 of 20 like pairs (35%) in the measured order, where the mark was 75% and chance gives 50%. So these energies alone don't tell which oxides an acid etches. No other acid was tested. Split afterwards, 4 of 6 pairs of one valence were right, but only 3 of the other 14. The likely reason is that these energies lack the entropy of the gas that is used up, and so favour a metal that takes more ligands. With two or more ligands on the atom, one search alone can miss a far lower form. "], "members": [{"member": "GeO₂", "note": "[Ge with 4 hfac, 4 H] → [vacancy, 4 H] + Ge(hfac)₄. With 4 hfac, the Ge atom has moved 4.3 Å from its site, and is already partly removed. By a learned potential, the surface with 4 hfac on its Ge atom and 4 H on its O atoms is metastable by about 0.2 eV. Its own record lists a doubt.", "r²SCAN+rVV10": 2.66, "HSE06-D3(BJ)": 1.87, "ωB97M-V": 2.95}, {"member": "SnO₂", "note": "One of its states wasn't found as a sound minimum, though it may have one."}, {"member": "TiO₂", "note": "[Ti with 4 hfac, 4 H] → [vacancy, 4 H] + Ti(hfac)₄. With 4 hfac, the Ti atom has moved 5.9 Å from its site, and is already partly removed. Its own record lists a doubt.", "r²SCAN+rVV10": 2.57, "HSE06-D3(BJ)": 2.16, "rev-vdW-DF2": 1.52, "RPBE": -3.39, "ωB97M-V": 2.86}]}, {"quantity": "the energy of the whole removal from this site, in eV", "methods_and_checks": ["A model of a step in thermal atomic layer etching. Materials and reagents are varied systematically, so this pair needn't be a known or workable etch. Each value is the energy of its equation's right side less the left, so a large positive one is a very unfavourable step. What isn't in square brackets is a gas. Each gas is the one written molecule, though some would condense or form dimers, as those of Al and Ga do strongly. Plane-wave PAW DFT, with no zero-point terms. Learned potentials proposed the structures, r²SCAN+rVV10 converged them, and any other method is a single point on those. RPBE has no dispersion term, so can put a state that dispersion binds, as it does a large adsorbed molecule, far too high. This sort missed our check against whether acetylacetone etches oxide powders continuously, a little or not at all, which tests only an order. Over 9 cases, the energy of an atom's whole removal from one flat face in r²SCAN+rVV10 put 7 of 20 like pairs (35%) in the measured order, where the mark was 75% and chance gives 50%. So these energies alone don't tell which oxides an acid etches. No other acid was tested. Split afterwards, 4 of 6 pairs of one valence were right, but only 3 of the other 14. The likely reason is that these energies lack the entropy of the gas that is used up, and so favour a metal that takes more ligands. With two or more ligands on the atom, one search alone can miss a far lower form. "], "members": [{"member": "GeO₂", "note": "[surface] + 4 Hhfac → [vacancy, 4 H] + Ge(hfac)₄. Its own record lists a doubt.", "r²SCAN+rVV10": -1.29, "HSE06-D3(BJ)": -0.6, "rev-vdW-DF2": -0.66, "RPBE": 1.1, "ωB97M-V": -1.33}, {"member": "SnO₂", "note": "[surface] + 4 Hhfac → [vacancy, 4 H] + Sn(hfac)₄. Its own record lists a doubt.", "r²SCAN+rVV10": -2.07, "HSE06-D3(BJ)": -1.33, "rev-vdW-DF2": -1.47, "RPBE": -0.03, "ωB97M-V": -2.0}, {"member": "TiO₂", "note": "[surface] + 4 Hhfac → [vacancy, 4 H] + Ti(hfac)₄. Its own record lists a doubt.", "r²SCAN+rVV10": -1.92, "HSE06-D3(BJ)": -1.09, "rev-vdW-DF2": -1.43, "RPBE": 0.32, "ωB97M-V": -1.77}], "agreement": {"margin": 0.03, "all methods but RPBE": {"on_each_member's_sign": {"agree": 3, "disagree": 0}, "on_each_pair's_order": {"agree": 3, "disagree": 0}}, "all methods": {"on_each_member's_sign": {"agree": 0, "disagree": 2, "too_close_to_tell": 1}, "on_each_pair's_order": {"agree": 3, "disagree": 0}}, "HSE06-D3(BJ) against r²SCAN+rVV10": {"on_each_member's_sign": {"agree": 3, "disagree": 0}, "on_each_pair's_order": {"agree": 3, "disagree": 0}, "mean_difference": 0.753, "mean_absolute_difference_as_percent_of_the_mean_size": 42.8, "mean_absolute_difference_in_changes_between_members_as_percent_of_their_mean_size": 17.9}, "rev-vdW-DF2 against r²SCAN+rVV10": {"on_each_member's_sign": {"agree": 3, "disagree": 0}, "on_each_pair's_order": {"agree": 3, "disagree": 0}, "mean_difference": 0.573, "mean_absolute_difference_as_percent_of_the_mean_size": 32.6, "mean_absolute_difference_in_changes_between_members_as_percent_of_their_mean_size": 17.9}, "ωB97M-V against r²SCAN+rVV10": {"on_each_member's_sign": {"agree": 3, "disagree": 0}, "on_each_pair's_order": {"agree": 3, "disagree": 0}, "mean_difference": 0.06, "mean_absolute_difference_as_percent_of_the_mean_size": 4.9, "mean_absolute_difference_in_changes_between_members_as_percent_of_their_mean_size": 24.4}, "RPBE against r²SCAN+rVV10": {"on_each_member's_sign": {"agree": 0, "disagree": 2, "too_close_to_tell": 1}, "on_each_pair's_order": {"agree": 3, "disagree": 0}, "mean_difference": 2.22, "mean_absolute_difference_as_percent_of_the_mean_size": 126.3, "mean_absolute_difference_in_changes_between_members_as_percent_of_their_mean_size": 44.9}}}, {"quantity": "the energy of the whole removal from the bulk crystal, in eV", "methods_and_checks": ["A model of a step in thermal atomic layer etching. Materials and reagents are varied systematically, so this pair needn't be a known or workable etch. Each value is the energy of its equation's right side less the left, so a large positive one is a very unfavourable step. What isn't in square brackets is a gas. Each gas is the one written molecule, though some would condense or form dimers, as those of Al and Ga do strongly. Plane-wave PAW DFT, with no zero-point terms. Learned potentials proposed the structures, r²SCAN+rVV10 converged them, and any other method is a single point on those. RPBE has no dispersion term, so can put a state that dispersion binds, as it does a large adsorbed molecule, far too high. This sort missed our check against whether acetylacetone etches oxide powders continuously, a little or not at all, which tests only an order. Over 9 cases, the energy of an atom's whole removal from one flat face in r²SCAN+rVV10 put 7 of 20 like pairs (35%) in the measured order, where the mark was 75% and chance gives 50%. So these energies alone don't tell which oxides an acid etches. No other acid was tested. Split afterwards, 4 of 6 pairs of one valence were right, but only 3 of the other 14. The likely reason is that these energies lack the entropy of the gas that is used up, and so favour a metal that takes more ligands. With two or more ligands on the atom, one search alone can miss a far lower form. "], "members": [{"member": "GeO₂", "note": "[Ge's share of the crystal] + 4 Hhfac → Ge(hfac)₄ + 2 H₂O. Its own record lists a doubt.", "r²SCAN+rVV10": 1.16, "HSE06-D3(BJ)": 1.57, "rev-vdW-DF2": 1.31, "RPBE": 1.93, "ωB97M-V": 1.08}, {"member": "SnO₂", "note": "[Sn's share of the crystal] + 4 Hhfac → Sn(hfac)₄ + 2 H₂O. Its own record lists a doubt.", "r²SCAN+rVV10": 0.43, "HSE06-D3(BJ)": 0.94, "rev-vdW-DF2": 0.56, "RPBE": 1.14, "ωB97M-V": 0.52}, {"member": "TiO₂", "note": "[Ti's share of the crystal] + 4 Hhfac → Ti(hfac)₄ + 2 H₂O. Its own record lists a doubt.", "r²SCAN+rVV10": -0.04, "HSE06-D3(BJ)": 0.62, "rev-vdW-DF2": 0.08, "RPBE": 0.75, "ωB97M-V": 0.13}], "agreement": {"margin": 0.03, "all methods but RPBE": {"on_each_member's_sign": {"agree": 2, "disagree": 1}, "on_each_pair's_order": {"agree": 3, "disagree": 0}}, "all methods": {"on_each_member's_sign": {"agree": 2, "disagree": 1}, "on_each_pair's_order": {"agree": 3, "disagree": 0}}, "HSE06-D3(BJ) against r²SCAN+rVV10": {"on_each_member's_sign": {"agree": 2, "disagree": 1}, "on_each_pair's_order": {"agree": 3, "disagree": 0}, "mean_difference": 0.527, "mean_absolute_difference_as_percent_of_the_mean_size": 96.9, "mean_absolute_difference_in_changes_between_members_as_percent_of_their_mean_size": 20.8}, "rev-vdW-DF2 against r²SCAN+rVV10": {"on_each_member's_sign": {"agree": 2, "disagree": 1}, "on_each_pair's_order": {"agree": 3, "disagree": 0}, "mean_difference": 0.133, "mean_absolute_difference_as_percent_of_the_mean_size": 24.5, "mean_absolute_difference_in_changes_between_members_as_percent_of_their_mean_size": 2.5}, "ωB97M-V against r²SCAN+rVV10": {"on_each_member's_sign": {"agree": 2, "disagree": 1}, "on_each_pair's_order": {"agree": 3, "disagree": 0}, "mean_difference": 0.06, "mean_absolute_difference_as_percent_of_the_mean_size": 20.9, "mean_absolute_difference_in_changes_between_members_as_percent_of_their_mean_size": 20.8}, "RPBE against r²SCAN+rVV10": {"on_each_member's_sign": {"agree": 2, "disagree": 1}, "on_each_pair's_order": {"agree": 3, "disagree": 0}, "mean_difference": 0.757, "mean_absolute_difference_as_percent_of_the_mean_size": 139.3, "mean_absolute_difference_in_changes_between_members_as_percent_of_their_mean_size": 6.7}}}]}